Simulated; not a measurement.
{"formula": "Ba2CaPd3O6", "space_group": "Fmmm", "property": "electronic permittivity and Born charges", "method": {"name": "HSE06 perturbation theory, with the ions held, on the structure from r²SCAN", "program": "dft", "known_error": "In our tests of HSE06 on 19 crystals without moments, the electronic permittivity was typically 2% from the measured one, and at worst 35% too low."}, "notes": ["Those differ slightly, which adds to the error of any difference between the runs, and can by itself fail a check.", "The indices and the reflectance, at normal incidence, hold well below the gap and above the vibrations, and the polarisability is by Clausius and Mossotti's relation. A single permittivity is a mean over directions, and the single index and the reflectance follow from the mean electronic permittivity. The principal indices are listed lowest first, and the birefringence is their spread.", "Tensors have x along a and y in the plane of a and b, and a Born tensor is that of the atom at its site's listed position, with a row for each direction of the field. An element's sites are numbered in the structure's order.", "The structure's stability wasn't tested in HSE06.", "The remaining notes are on the crystal's structure and ground state.", "In our tests on compounds of Rh, Ir, Pd, Pt or Au with oxygen or a halogen, the gap in r²SCAN was typically 30 to 50% narrower than HSE06's, which may itself be too wide."], "caution": "Some of these results are doubtful; see the notes after them.", "values": {"electronic_permittivity": 4.72, "refractive_index": 2.17, "principal_refractive_indices": [2.042, 2.222, 2.251], "birefringence": 0.209, "reflectance_below_the_gap": 0.137, "electronic_polarisability_Å3_per_formula_unit": 25.0, "electronic_permittivity_tensor": [[5.07, 0, 0], [0, 4.17, 0], [0, 0, 4.94]], "born_charges_e": [{"site": "Ba1", "mean": 3.17, "tensor": [[2.48, 0, 0], [0, 3.72, 0], [0, 0, 3.31]]}, {"site": "Ba2", "mean": 2.97, "tensor": [[3.0, 0, 0], [0, 3.45, 0], [0, 0, 2.47]]}, {"site": "Ca", "mean": 2.39, "tensor": [[2.94, 0, 0], [0, 1.2, 0], [0, 0, 3.03]]}, {"site": "Pd1", "mean": 1.11, "tensor": [[-0.32, 0, 0], [0, 1.15, 0], [0, 0, 2.51]]}, {"site": "Pd2", "mean": 1.14, "tensor": [[2.04, 0, -1.32], [0, 1.19, 0], [-1.36, 0, 0.19]]}, {"site": "O1", "mean": -2.0, "tensor": [[-2.5, 0, 0], [0, -2.0, -0.38], [0, -0.64, -1.5]]}, {"site": "O2", "mean": -1.98, "tensor": [[-1.8, 0.62, 0.42], [0.34, -1.97, 0.29], [0.4, 0.31, -2.17]]}]}, "structure": {"cell": {"a": 8.768, "b": 11.472, "c": 15.015}, "sites": [["Ba", "8f", 0.25, 0.25, 0.25], ["Ba", "8h", 0, 0.2319, 0], ["Ca", "8i", 0, 0, 0.3291], ["Pd", "8g", 0.3257, 0, 0], ["Pd", "16n", 0.1584, 0, 0.1516], ["O", "16m", 0, 0.1175, 0.1947], ["O", "32p", 0.1875, 0.1171, 0.3986]], "relaxed_in": "r²SCAN", "starting_structure": "a measured one from the Crystallography Open Database"}, "ground_state": {"method": "r²SCAN", "program": "dft", "energy_above_hull_meV_per_atom": 0, "magnetic_order": "none"}, "notes_on_the_results": {"notes": ["The field's k-mesh was a little too coarse. So HSE06's response is corrected by two thirds of the change that r²SCAN shows from that mesh to a converged one, since HSE06's electronic permittivity changed by about that share in our tests. Uncorrected, the mean electronic permittivity is 4.69."]}, "run_times": {"this_property": ["HSE06 single point (24 atoms, 16 k-points): 29 s on 16 vCPUs (AMD EPYC).", "HSE06 DFPT permittivity and Born charges with their ground state (24 atoms, 16 k-points): 18 min on 32 vCPUs (AMD EPYC).", "r²SCAN DFPT permittivity and Born charges with their ground state (24 atoms, 16 k-points): 1.9 min on 16 vCPUs (AMD EPYC).", "r²SCAN DFPT permittivity and Born charges with their ground state (24 atoms, 45 k-points, further k-points of its own for the field's response): 39 s on 16 vCPUs (AMD EPYC).", "Together these used 11 vCPU-hours."]}}